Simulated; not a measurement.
{"title": "HCl splitting its H–Cl bond, from starts over TiF₂ and O, on fluorinated rutile TiO₂(110), with 5.2 terminal F and 5.2 bridging F per nm², at site 2", "sort": "a cation's further halogenation", "process": "chemical etching, by neutral molecules or atoms in a vacuum, with no ions, light or solvent", "equation": "*TiF₂ + HCl(g) → *TiF₂–Cl + H (on 1 O)", "notation": "A star marks an atom that is bound to the rest of the solid, a dot a dangling bond, and (g) one molecule or atom in the gas. A cation is written with every halogen that touches it, shared ones included, and without its other anions, so that isn't its valence.", "surface": "fluorinated rutile TiO₂(110), with 5.2 terminal F and 5.2 bridging F per nm².", "molecules": ["HCl, hydrogen chloride"], "series": [{"series": "A molecule parts over two of the surface's atoms (the proton's relay: none; the surface: fluorinated rutile TiO₂(110), with 5.2 terminal F and 5.2 bridging F per nm²; the site: 2; the cation's halogens: F₂; the atoms to which its halves are drawn: Ti and O)", "what_changes": "the etchant", "here": "HCl"}, {"series": "A molecule parts over two of the surface's atoms (the etchant: HCl; the proton's relay: none; the cation's halogens: F₂; the atoms to which its halves are drawn: a cation and O)", "what_changes": "the surface and its site", "here": "fluorinated rutile TiO₂(110), with 5.2 terminal F and 5.2 bridging F per nm²; site 2, Ti and O"}], "method": {"slab": "The slab was cut from the bulk crystal, with 3 trilayers, of which the lowest is held. Some of the top layer's O were each exchanged for two F, at places that were sought with the learned potential PET-MAD and ranked in r²SCAN+rVV10. Its back has split water, which stands in for the crystal below. For this record DFT relaxed all but the 54 held atoms of the slab's 132 (Ti₃₆H₁₂O₇₂F₁₂), in a periodic cell of 10.97 by 10.97 Å at 72° (1.15 nm²) that is 27.5 Å high.", "dft": "Plane-wave PAW DFT, with a cutoff of 570 eV (around which the plane waves fade out), a 2×2 mesh of k-points shifted from Γ by 0.5 and 0.5 of a step, Gaussian smearing of 0.01 eV and a dipole correction. Each gas is one molecule in a box, at the same cutoff. Structures were converged on r²SCAN+rVV10's own forces, to 0.03 eV/Å unless a doubt says otherwise, by our optimiser, in which a learned potential only chooses the next point. Each energy is then a single point with a search for lower electronic states, magnetic ones included. The values in HSE06-D3(BJ), rev-vdW-DF2, RPBE and ωB97M-V are such single points on r²SCAN+rVV10's structures, and not those methods' own minima or saddles. RPBE has no dispersion term, so can put a state that dispersion binds, as it does a large adsorbed molecule, far too high.", "search": "Paths were searched with the potential PET-MAD (PET-MAD-S 1.6, learned from r²SCAN without spin), with D3(BJ) added. From 4 choices of reacting atoms it relaxed 98 poses with the bonds half made, tried to climb from 4 of them to saddles, and drove the bonds from 10 other starts, and found 6 paths, repeats included. 3 of the lowest paths were then tried in DFT. The record gives one that runs downhill from the gas if there is one, and otherwise the lowest, preferring those without side reactions. Each saddle has a negative curvature in DFT, and was followed down on both sides. A lower path, or another reaction altogether, may exist. Any barrier between the gas and the path's start wasn't searched for in DFT. Beside those counts, a second search from 25 new starts, with another learned potential, offered DFT two further paths. The path that is given came from it.", "zero_point_terms": "They are harmonic, from the vibrations of 11 atoms at and around the reacting bonds, with all the others held.", "warnings": "The optimiser's points go through the program's interface for dynamics, which can warn of a trajectory's energy whenever the search jumps to an unrelated structure. A real change of electronic state at a given structure shows against its single point, and is then listed as a doubt."}, "known_errors": ["This sort of step hasn't been checked against measurements. Where 17 saddles from the same search were set against experiments, mostly for small molecules on silicon and metals, r²SCAN+rVV10's energy from the gas was off by 0.38 eV on average (70% of their mean size), and too low in 16.", "In a random 44 steps with a whole barrier, a harder search from another seed moved that by a mean 0.04 eV (3%), and lowered no highest saddle by over 0.05 eV, but in two it found only a barrier 0.3 or 0.5 eV (5 or 48%) higher. Of eight with a partial or stray path, it lowered one by 1.05 eV (75% of those barriers' mean). Of 11 with no barrier, it gave a saddle in one. ", "Energies are electronic ones, extrapolated to no smearing, with no zero-point, thermal or entropy terms and no spin–orbit coupling. They hold for this slab and coverage, and the slab's size wasn't varied for this case."], "doubts": ["Some of these results are doubtful; see the notes after them."], "reacting_bonds": {"mechanism_searched": "The molecule's Cl goes to Ti. Its H is drawn towards O, but may end elsewhere.", "site_and_mechanism": "over two bonded atoms", "bonds_to_form": ["Ti103–Cl133"], "bonds_to_break": ["Cl133–H134"], "pairs_that_the_search_drew_together": ["O109–H134"], "bonds_free_to_break_or_stay": ["Ti103–O109"]}, "outcome": "One saddle was found on the path.", "values": [{"quantity": "barrier", "definition": "The energy of the saddle less that of the path's start.", "eV": {"r²SCAN+rVV10": 1.35, "HSE06-D3(BJ)": 1.46, "rev-vdW-DF2": 1.4, "RPBE": 1.88, "ωB97M-V": 1.63}, "agreement": "The slab's 4 methods with dispersion span 0.28 eV, or 21% of r²SCAN+rVV10's value.", "zero_point_term_to_add_eV": {"r²SCAN+rVV10": 0.0}}, {"quantity": "saddle's energy from the gas", "definition": "The energy of the saddle less that of the reactants apart. It's negative where the saddle lies below the gas's level.", "eV": {"r²SCAN+rVV10": 1.13, "HSE06-D3(BJ)": 1.21, "rev-vdW-DF2": 1.23, "RPBE": 1.94, "ωB97M-V": 1.42}, "agreement": "The slab's 4 methods with dispersion agree on the sign, and span 0.29 eV, or 26% of r²SCAN+rVV10's value. RPBE, without dispersion, has the same sign as r²SCAN+rVV10.", "zero_point_term_to_add_eV": {"r²SCAN+rVV10": 0.03}}, {"quantity": "reverse barrier", "definition": "The energy of the saddle less that of the path's end.", "eV": {"r²SCAN+rVV10": 0.38, "HSE06-D3(BJ)": 0.39, "rev-vdW-DF2": 0.45, "RPBE": 0.93, "ωB97M-V": 0.57}, "agreement": "The slab's 4 methods with dispersion span 0.19 eV, or 50% of r²SCAN+rVV10's value.", "zero_point_term_to_add_eV": {"r²SCAN+rVV10": -0.13}}, {"quantity": "largest rise", "definition": "Each method's own largest rise from one state to a later one, between the reactants and the products, among the states that it calculated. In r²SCAN+rVV10 it's from the path's start to the saddle.", "eV": {"r²SCAN+rVV10": 1.35, "HSE06-D3(BJ)": 1.46, "rev-vdW-DF2": 1.4, "RPBE": 1.94, "ωB97M-V": 1.63}, "agreement": "The slab's 4 methods with dispersion span 0.28 eV, or 21% of r²SCAN+rVV10's value.", "zero_point_term_to_add_eV": {"r²SCAN+rVV10": 0.0}}, {"quantity": "adsorption energy", "definition": "The energy of the path's start less that of the reactants apart. It's negative where the gas binds, before it reacts. Only places near the reacting sites were searched.", "eV": {"r²SCAN+rVV10": -0.22, "HSE06-D3(BJ)": -0.25, "rev-vdW-DF2": -0.17, "RPBE": 0.06, "ωB97M-V": -0.21}, "agreement": "The slab's 4 methods with dispersion agree on the sign, and span 0.08 eV, or 36% of r²SCAN+rVV10's value. RPBE, without dispersion, has the opposite sign to r²SCAN+rVV10.", "zero_point_term_to_add_eV": {"r²SCAN+rVV10": 0.03}}, {"quantity": "reaction energy", "definition": "The energy of the path's end less that of the reactants apart. It's negative where the step releases energy. The product is the minimum in which this path ends, and may not be the lowest.", "eV": {"r²SCAN+rVV10": 0.75, "HSE06-D3(BJ)": 0.83, "rev-vdW-DF2": 0.78, "RPBE": 1.0, "ωB97M-V": 0.85}, "agreement": "The slab's 4 methods with dispersion agree on the sign, and span 0.10 eV, or 13% of r²SCAN+rVV10's value. RPBE, without dispersion, has the same sign as r²SCAN+rVV10.", "zero_point_term_to_add_eV": {"r²SCAN+rVV10": 0.17}}], "rate_constants": {"about": "log₁₀ of rates in s⁻¹ over one saddle at one site, by harmonic transition-state theory. Each takes its method's energies, and r²SCAN+rVV10's quantum vibrations of the atoms that the zero-point terms cover, with those under 50 cm⁻¹ raised to that. The spread is that of the methods with dispersion. It isn't the whole error, since tunnelling, other paths, anharmonic motion and the other atoms' entropy are left out. None is given where a barrier is too low for the theory, or from a molecule that the method binds by under 3kT. They haven't been checked against measurements, and aren't rates of growth or etching.", "tables": [{"of": "From the gas over the saddle. It's for a free site and an ideal gas at 1 Torr, and holds while adsorbed molecules mostly desorb again. None is given where they would mostly fill the site.", "rates": [{"celsius": 25, "log10_per_second": {"r²SCAN+rVV10": -17.4, "HSE06-D3(BJ)": -18.8, "rev-vdW-DF2": -19.0, "RPBE": -31.0, "ωB97M-V": -22.3}, "spread_in_decades": 4.9}, {"celsius": 250, "log10_per_second": {"r²SCAN+rVV10": -9.1, "HSE06-D3(BJ)": -9.9, "rev-vdW-DF2": -10.0, "RPBE": -16.9, "ωB97M-V": -11.9}, "spread_in_decades": 2.8}, {"celsius": 600, "log10_per_second": {"r²SCAN+rVV10": -4.6, "HSE06-D3(BJ)": -5.1, "rev-vdW-DF2": -5.2, "RPBE": -9.2, "ωB97M-V": -6.3}, "spread_in_decades": 1.7}]}, {"of": "From the path's start over the saddle. The molecule can desorb instead, so this doesn't rank gases by how readily they react.", "rates": [{"celsius": 25, "log10_per_second": {"r²SCAN+rVV10": -11.7, "HSE06-D3(BJ)": -13.6, "rev-vdW-DF2": -12.5, "RPBE": null, "ωB97M-V": -16.4}, "spread_in_decades": 4.7}, {"celsius": 250, "log10_per_second": {"r²SCAN+rVV10": -2.1, "HSE06-D3(BJ)": -3.2, "rev-vdW-DF2": -2.6, "RPBE": null, "ωB97M-V": -4.8}, "spread_in_decades": 2.7}]}, {"of": "Backwards from the path's end over the saddle.", "rates": [{"celsius": 25, "log10_per_second": {"r²SCAN+rVV10": 7.9, "HSE06-D3(BJ)": 7.7, "rev-vdW-DF2": 6.7, "RPBE": -1.5, "ωB97M-V": 4.7}, "spread_in_decades": 3.2}, {"celsius": 250, "log10_per_second": {"r²SCAN+rVV10": 9.7, "HSE06-D3(BJ)": 9.6, "rev-vdW-DF2": 9.0, "RPBE": 4.3, "ωB97M-V": 7.8}, "spread_in_decades": 1.9}, {"celsius": 600, "log10_per_second": {"r²SCAN+rVV10": 10.7, "HSE06-D3(BJ)": 10.6, "rev-vdW-DF2": 10.2, "RPBE": 7.5, "ωB97M-V": 9.6}, "spread_in_decades": 1.1}]}]}, "notes": ["A separate search over sites and conformers found no product of this equation alone that lies more than 0.05 eV below this path's."], "states": {"about": "All of these are r²SCAN+rVV10's, unless a key names another method. An atom's number is its place in the cell, and a bonded neighbour is any atom within about 1.3 times the sum of the covalent radii, which at a saddle can be a mere contact. Energies count from the surface before the step, with any arriving gas far away. An imaginary wavenumber is from DFT's curvature along a direction that the optimiser's model gave, so its size is a lower limit. Stiff vibrations are the harmonic ones above 1300 cm⁻¹, of the atoms around the reacting bonds alone. A slab's gap and edges are those of the whole thin slab at its k-points, surface states and underside included, so they aren't the material's own. Those points omit Γ, so they can overstate even the slab's gap, and serve only to compare states. Where a molecule has no bound empty level, its LUMO is a state of its box. The dipole is the whole cell's, and is positive where its positive end is on top.", "in_order": [{"state": "the surface before the step", "is": "a minimum", "lengths_Å": {"Ti103–O109": 1.86}, "bonded_neighbours_Å": {"Ti103": "O109 1.86, O94 1.90, O92 1.90, O116 2.02, F122 1.97, F126 1.97", "O109": "Ti103 1.86, Ti97 2.02, Ti100 2.02"}, "bader_charges_e": {"Ti103": 2.41, "O109": -1.17}, "gap_eV": {"r²SCAN+rVV10": 2.2, "HSE06-D3(BJ)": 3.37}, "band_edges_from_the_vacuum_eV": {"r²SCAN+rVV10": {"highest_filled": -9.12, "lowest_empty": -6.92}, "HSE06-D3(BJ)": {"highest_filled": -9.97, "lowest_empty": -6.6}}, "dipole_e_Å": -1.5}, {"state": "the arriving gas", "is": "a molecule of HCl", "lengths_Å": {"Cl133–H134": 1.28}, "stiff_vibrations_per_cm": [2973], "bonded_neighbours_Å": {"Cl133": "H134 1.28", "H134": "Cl133 1.28"}, "bader_charges_e": {"Cl133": -0.29, "H134": 0.29}, "homo_lumo_gap_eV": {"r²SCAN+rVV10": 7.77, "HSE06-D3(BJ)": 8.29}}, {"state": "the path's start", "is": "a minimum", "energy_eV": -0.22, "lengths_Å": {"Ti103–Cl133": 4.11, "Cl133–H134": 1.28, "O109–H134": 3.38, "Ti103–O109": 1.86}, "stiff_vibrations_per_cm": [2903], "bonded_neighbours_Å": {"Ti103": "O109 1.86, O92 1.91, O94 1.91, O116 2.02, F122 1.97, F126 1.97", "O109": "Ti103 1.86, Ti100 2.01, Ti97 2.03", "Cl133": "H134 1.28", "H134": "Cl133 1.28"}, "bader_charges_e": {"Ti103": 2.41, "O109": -1.17, "Cl133": -0.32, "H134": 0.33, "sum over the atoms from the gas": 0.01}, "gap_eV": {"r²SCAN+rVV10": 1.32, "HSE06-D3(BJ)": 2.34}, "dipole_e_Å": -1.63}, {"state": "the saddle", "is": "a saddle", "energy_eV": 1.13, "lengths_Å": {"Ti103–Cl133": 2.64, "Cl133–H134": 1.62, "O109–H134": 1.16, "Ti103–O109": 2.09}, "angles_deg": {"H134–Cl133–Ti103": 57, "O109–Ti103–Cl133": 69}, "imaginary_wavenumber_per_cm": 363, "stiff_vibrations_per_cm": [1397], "bonded_neighbours_Å": {"Ti103": "O116 1.82, O92 2.07, O94 2.07, O109 2.09, F122 1.96, F126 1.96, Cl133 2.64", "O109": "H134 1.16, Ti100 2.05, Ti97 2.05, Ti103 2.09", "Cl133": "H134 1.62, Ti103 2.64", "H134": "O109 1.16, Cl133 1.62"}, "bader_charges_e": {"Ti103": 2.36, "O109": -1.26, "Cl133": -0.46, "H134": 0.55, "sum over the atoms from the gas": 0.09}, "gap_eV": {"r²SCAN+rVV10": 1.41, "HSE06-D3(BJ)": 2.42}, "dipole_e_Å": -1.6}, {"state": "the path's end", "is": "a minimum", "energy_eV": 0.75, "lengths_Å": {"Ti103–Cl133": 2.17, "Cl133–H134": 3.42, "O109–H134": 0.98, "Ti103–O109": 2.1}, "stiff_vibrations_per_cm": [3459], "bonded_neighbours_Å": {"Ti103": "O116 1.80, O109 2.10, F126 1.90, F122 1.90, Cl133 2.17", "O109": "H134 0.98, Ti103 2.10, Ti100 2.27, Ti97 2.28", "Cl133": "Ti103 2.17", "H134": "O109 0.98"}, "bader_charges_e": {"Ti103": 2.29, "O109": -1.27, "Cl133": -0.38, "H134": 0.62, "sum over the atoms from the gas": 0.24}, "gap_eV": {"r²SCAN+rVV10": 2.27, "HSE06-D3(BJ)": 3.43}, "dipole_e_Å": -1.32, "other_bonds_since_the_reactants": "O92–Ti103 and O94–Ti103 parted"}]}, "structures": {"about": "Positions in Å of the reacting groups and the atoms that hold them, with the vacuum along +z. The minima and saddles are r²SCAN+rVV10's. The slab is periodic in its plane, so two bonded atoms may be printed a cell apart.", "the path's start": "O92 9.09 2.60 13.52; O94 11.46 4.33 13.52; Ti97 11.04 -0.08 14.87; Ti100 13.41 1.67 14.90; Ti103 10.32 3.40 14.73; O109 11.42 1.91 14.79; O116 9.12 5.03 14.80; F122 9.06 2.59 16.01; F126 11.46 4.36 16.02; Cl133 10.83 2.57 18.73; H134 11.15 1.47 18.13", "the saddle": "O92 9.20 2.60 13.58; O94 11.42 4.22 13.58; Ti97 11.05 -0.14 14.87; Ti100 13.47 1.63 14.87; Ti103 10.21 3.55 15.13; O109 11.45 1.86 15.09; O116 9.15 5.00 14.86; F122 8.72 2.60 15.99; F126 11.56 4.68 15.99; Cl133 10.80 2.74 17.56; H134 11.35 1.99 16.24", "the path's end": "O92 9.05 2.52 13.49; O94 11.54 4.35 13.49; Ti97 10.90 -0.11 14.82; Ti100 13.49 1.79 14.83; Ti103 10.11 3.70 15.94; O109 11.29 2.08 15.32; O116 9.19 4.95 15.03; F122 8.79 2.35 16.19; F126 11.79 4.54 16.19; Cl133 9.81 4.10 18.05; H134 11.51 1.76 16.23"}, "notes_on_the_results": {"doubts": ["Binding on this face swings with the number of layers. On the bare slab, split water is bound about 0.1 eV (8%) more strongly than the mean for six and seven layers, and NH₃ within 2% of it. The slab's highest filled level lies in its lower half, about 0.3 eV inside the upper half's gap. The slab's lowest empty level lies in its lower half, about 0.2 eV inside the upper half's gap. This is the ordered form. One in which a few F have changed places with in-plane O is lower by about 0.01 eV for each F.", "Another proposed path, which might be lower, came to nothing in DFT. It reacted in another way first.", "On this path Ti103 moves by 1.3 Å and parts from O94 and O92, so the values include pulling it from its site. The molecule may split more easily in another way."]}, "run_times": ["search for the step's paths with the learned potential PET-MAD and D3(BJ), 2 runs (134 atoms): 3,204 to 7,970 s each on 16 vCPUs (AMD EPYC, Intel Xeon).", "starts for a second search with the learned potential PET-MAD and D3(BJ) (134 atoms): 363 s on 8 vCPUs (Intel Xeon).", "searches for saddles and their ends with a learned potential, and not DFT (134 atoms): 35 s on one shared H100.", "single points on a second search's paths with the learned potential PET-MAD and D3(BJ) (134 atoms): 178 s on 4 vCPUs (AMD EPYC).", "r²SCAN+rVV10 relaxation, with the learned potential PET-MAD choosing the steps, 5 runs (132 to 134 atoms): 184 to 387 s each on 16 vCPUs (AMD EPYC, AMD EPYC 9755, Intel Xeon).", "r²SCAN+rVV10 single point, with a search for lower electronic states, 8 runs (132 to 134 atoms): 260 to 1,776 s each on 16 vCPUs (AMD EPYC, Intel Xeon, Intel Xeon 6975P-C).", "r²SCAN+rVV10 relaxation of a molecule in the DFT code, with the learned potential PET-MAD choosing the steps (2 atoms): 14 s on 8 vCPUs (AMD EPYC).", "r²SCAN+rVV10 single point of a molecule in the DFT code, with a search for lower electronic states (2 atoms): 14 s on 8 vCPUs (AMD EPYC).", "r²SCAN+rVV10 search for saddles and their ends in the DFT code, with the learned potential PET-MAD choosing the steps (134 atoms): 2,687 s on 16 vCPUs (Intel Xeon).", "search for the lowest product with the learned potential PET-MAD and D3(BJ) (134 atoms): 642 s on 16 vCPUs (AMD EPYC).", "rev-vdW-DF2 single point of a molecule in the DFT code, with a search for lower electronic states (2 atoms): 11 s on 8 vCPUs (AMD EPYC).", "RPBE single point of a molecule in the DFT code, with a search for lower electronic states (2 atoms): 6 s on 8 vCPUs (AMD EPYC).", "HSE06-D3(BJ) single point of a molecule in the DFT code, with a search for lower electronic states (2 atoms): 11 s on 8 vCPUs (AMD EPYC).", "ωB97M-V single point of a molecule in the DFT code, with a search for lower electronic states (2 atoms): 27 s on 8 vCPUs (AMD EPYC).", "rev-vdW-DF2 single point, with a search for lower electronic states (132 atoms): 172 s on 16 vCPUs (AMD EPYC).", "RPBE single point, with a search for lower electronic states (132 atoms): 206 s on 16 vCPUs (Intel Xeon).", "HSE06-D3(BJ) single point, with a search for lower electronic states (132 atoms): 1,846 s on 16 vCPUs (Intel Xeon).", "a run of the DFT code that needed more memory (132 atoms): 2,196 s on 16 vCPUs (Intel Xeon).", "ωB97M-V single point, with a search for lower electronic states (132 atoms): 78 s on one H100.", "rev-vdW-DF2 single points on 3 structures in the DFT code, with a search for lower electronic states (134 atoms): 890 s on 16 vCPUs (Intel Xeon 6975P-C).", "RPBE single points on 3 structures in the DFT code, with a search for lower electronic states (134 atoms): 515 s on 16 vCPUs (AMD EPYC).", "HSE06-D3(BJ) single points on 3 structures in the DFT code, with a search for lower electronic states (134 atoms): 105 s on one H100.", "ωB97M-V single points on 3 structures in the DFT code, with a search for lower electronic states (134 atoms): 251 s on one H100.", "r²SCAN+rVV10 force constants by finite differences in the DFT code, 4 runs (132 to 134 atoms): 1,139 to 2,562 s each on 16 vCPUs (AMD EPYC, Intel Xeon, Intel Xeon 6975P-C).", "r²SCAN+rVV10 force constants by finite differences in the DFT code (2 atoms): 23 s on 8 vCPUs (AMD EPYC)."]}